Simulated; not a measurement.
{"formula": "CeTb2YN4", "space_group": "P2/m", "property": "magnetic ground state among collinear orders", "method": {"name": "r²SCAN", "program": "our DFT code", "known_error": "On compounds of Ce, Yb and the actinides in our tests, it told rightly whether a magnet has a net moment or is an antiferromagnet in 29 of 41, and gave moments to 30 of 43 that have no magnetic order. Its competing phases and elements may have used any of our builds. Put on one zero, their energies agreed within 0.13 meV per atom in nine of ten, but about one magnetic run in fifty ended in another state."}, "notes": ["The moments are spins alone, and a site's is that within a sphere whose radius is about 0.4 of its atom's shortest bond.", "The polarisation is averaged over about 0.1 eV.", "Tb is calculated as trivalent, with its 4f electrons held in the core, so their moment and levels are left out. Its PAW file is pslibrary's, regenerated with an added f projector that was set by agreement with VASP.", "r²SCAN leaves the 4f electron of trivalent Ce at the Fermi level, which can make an insulator a metal. A partly filled 4f shell has several states in r²SCAN, and a calculation can end in one that is up to 0.1 eV per atom above the lowest.", "r²SCAN can give a metal moments that are too large, or that the real one lacks, and can choose the wrong order.", "The moment on Ce is the spin alone, without the orbital moment, which opposes the spin and is usually larger."], "caution": "Some of these results are doubtful; see the notes after them.", "structure": {"cell": {"a": 6.065, "b": 3.504, "c": 6.065, "beta": 109.34}, "sites": [["Ce", "1a", 0, 0, 0], ["Tb", "1f", 0, 0.5, 0.5], ["Tb", "1g", 0.5, 0, 0.5], ["Y", "1e", 0.5, 0.5, 0], ["N", "2m", 0.2504, 0, 0.7512], ["N", "2n", 0.2521, 0.5, 0.2513]], "relaxed_in": "r²SCAN", "starting_structure": "a calculated one from the Alexandria database"}, "values": {"magnetic_order_without_the_4f_moments_of_Tb": "ferromagnetic", "kind_of_order_is_decided_in_this_method": false, "net_moment_without_the_4f_moments_of_Tb_μB_per_formula_unit": 0.53, "magnetisation_without_the_4f_moments_of_Tb_T": 0.051, "site_moments_without_the_4f_moments_of_Tb_μB": {"Ce": 0.46}, "spin_polarisation_at_fermi_level_percent_without_the_4f_moments_of_Tb": 71, "list_of_orders": [{"order": "spins opposed in none of the Ce–Ce pairs at 3.50 Å and all at 6.06 Å", "energy_meV_per_magnetic_atom": -2.1}, {"order": "parallel spins", "energy_meV_per_magnetic_atom": 0}, {"order": "spins opposed in none of the Ce–Ce pairs at 3.50 Å and half at 6.06 Å", "energy_meV_per_magnetic_atom": 2.2}, {"order": "spins opposed in half of the Ce–Ce pairs at 3.50 Å and all at 6.06 Å", "energy_meV_per_magnetic_atom": 6.7}, {"order": "spins opposed in all of the Ce–Ce pairs at 3.50 Å and none at 6.06 Å", "energy_meV_per_magnetic_atom": 11.1}]}, "ground_state": {"method": "r²SCAN", "program": "our DFT code", "energy_above_hull_meV_per_atom": 10}, "notes_on_the_results": {"notes": ["By their coarse meshes of k-points, the list's energies can be several meV off.", "The magnetic order is undecided, since the lowest states are too close to rank with confidence. One of them has opposed spins and no net moment, and the values are for another.", "No state is clearly lower than this one, of those found from 11 collinear starts. The list's distances and energies, per Ce, are from rougher runs with fewer k-points, on the structure relaxed from parallel spins. With the full k-points, and relaxed only where that promised a gain, the best other state lies 0.2 meV per Ce lower. That is so slight that parallel spins are shown by convention. The list leaves out further states, from +8.5 up."]}}